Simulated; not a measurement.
{"series": "The resistance of the (32-54) twin boundary in WC type conductors", "what_changes": "the conductor, and with it any crystal structure and the boundary's lowest form, such as which element lies on its plane", "about": "These values are gathered from the members' own records, and the series may have further members that aren't given here. A pair of members is compared in the methods that have both. The methods disagree on it if two put it in opposite orders, each by more than any stated margin, and it's otherwise too close to tell if one is within that margin. Signs are counted likewise. A percentage is null where the mean size is within the margin. Agreement between methods doesn't show that they're right.", "quantities": [{"quantity": "the specific resistance at 300 K, in fΩ m²", "methods_and_checks": [{"for": ["MoP (WC type)"], "about": "Landauer transmission from plane-wave DFT, in r²SCAN, PBEsol and LAK (the meta-GGA of Lebeda, Aschebrock and Kümmel), across one flat, ordered boundary that r²SCAN relaxed from potentials' proposals. The resistance leaves out the perfect crystals' ballistic one. We found no usable measurement of the resistance of a boundary or fault in such a compound. On elemental metals' clean boundaries this method missed its lab check, as in earlier studies, since real polycrystals resisted up to several times as much."}, {"for": ["TaN (WC type)"], "about": "Landauer transmission from plane-wave DFT, in r²SCAN, PBEsol and LDA, across one flat, ordered boundary that r²SCAN relaxed from potentials' proposals. The resistance leaves out the perfect crystals' ballistic one. We found no usable measurement of the resistance of a boundary or fault in such a compound. On elemental metals' clean boundaries this method missed its lab check, as in earlier studies, since real polycrystals resisted up to several times as much."}], "members": [{"member": "MoP (WC type)", "r²SCAN": 2.08, "PBEsol": 2.05, "LAK": 2.11}, {"member": "TaN (WC type)", "note": "In r²SCAN, PBEsol and LDA: a crystal has few channels. In PBEsol and LDA: the program warned of lost moment.", "r²SCAN": 35.8, "PBEsol": 31.9, "LDA": 32.5}], "agreement": {"margin": 0.02, "all methods": {"on_each_member's_sign": {"agree": 2, "disagree": 0}, "on_each_pair's_order": {"agree": 1, "disagree": 0}}, "PBEsol against r²SCAN": {"on_each_member's_sign": {"agree": 2, "disagree": 0}, "on_each_pair's_order": {"agree": 1, "disagree": 0}, "mean_difference": -1.96, "mean_absolute_difference_as_percent_of_the_mean_size": 10.4, "mean_absolute_difference_in_changes_between_members_as_percent_of_their_mean_size": 11.5}}}]}